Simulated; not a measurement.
{"material": "amorphous SiO₂/largely crystalline HfO₂ with an oxide layer of 75% W and 25% Lu", "family": "dipole layers between amorphous silica and largely crystalline hafnia", "design": {"dopant": "Lu", "codopant": "W", "share": 75}, "added_cations_1e14_per_cm2": {"Lu": 1.81, "W": 5.44}, "method": "Learned potentials made this structure. NEP89 quenched the two films, and PET-MAD relaxed them, and then, with every mass set to 25 u, melted the middle of the stack at 5000 K, held it at 3200 K for 4.5 ps, cooled it to 1400 K in 9 ps and then to 100 K, and relaxed it. r²SCAN at 500 eV (PAW, Γ point, dipole correction) then relaxed it for up to 12 steps, towards 0.12 eV/Å. Atoms tagged 0 stayed where the potentials put them, and those tagged 2 moved as one body. The undoped stacks' and crystalline oxides' values were calculated beforehand in the DFT code, with the same PAW files. A threshold shift is the vacuum step of a blank, which is the same stack with a layer of HfO₂, less this stack's.", "check_against_measurements": "This method missed its check: for six elements, differences between mean shifts were 0.32 V off, where 0.25 was allowed and predicting no change gives 0.44. That supports a large change's direction, and not its size. The other quantities are unchecked. No measured shift was compared for Lu. No measured shift was compared for W.", "limits": "There is no silicon channel, gate metal or fixed charge, and the layer was put at the interface by hand. The potentials have no explicit long-range electrostatics. PET-MAD's energies favour large dipoles more than r²SCAN's do, so it probably exaggerates differences between layers. The slab's free faces can set its gap. The melt's height is fixed by an assumed volume for each oxide, which the added thickness mostly repeats.", "note": "This is one small glass. Its step scatters from glass to glass by 0.6 to 1.2 V, depending on the layer, so only the mean of many is a prediction. A state's shares are as the DFT code divides it among the atoms, and another division would give other shares.", "zero_of_the_shifts": "The blank only adds HfO₂ to HfO₂, which should shift nothing, yet its vacuum step lies 0.26 ± 0.05 V from that of the stack with no layer, for an unknown cause. So the zero of these shifts is unsure by about that much, and those from the blank were mostly more negative than the measured ones. This layer's mean shift is negative from the blank and positive from the stack with no layer, so the calculation doesn't show which way it moves a threshold.", "threshold_shift_of_all_cells_V": {"mean": -0.038, "standard_error": 0.074, "cells": 126, "mean_from_the_stack_with_no_layer": 0.243}, "r2SCAN": {"vacuum_step_hafnia_less_silica_eV": -0.428, "slab_gap_eV": 2.264, "highest_filled_state_shares": {"O": 0.96, "Si": 0.0, "Hf": 0.04, "W": 0.0, "Lu": 0.0}, "lowest_empty_state_shares": {"O": 0.38, "Si": 0.01, "Hf": 0.03, "W": 0.58, "Lu": 0.01}, "threshold_shift_V": -1.571, "largest_force_left_eV_per_angstrom": 0.11, "dopants": {"Lu": {"effective_coordination_number": 5.13, "oxygen_bond_angstrom": 2.193, "share_of_its_oxygens_on_Si": 0.55, "share_of_its_oxygens_on_Hf": 0.09}, "W": {"effective_coordination_number": 4.16, "oxygen_bond_angstrom": 1.8, "share_of_its_oxygens_on_Si": 0.12, "share_of_its_oxygens_on_Hf": 0.62}}, "Si_O_Si_bridges": 43, "oxygens_on_one_Si": 10, "O_O_bonds": 0}, "HSE06_on_that_structure": {"vacuum_step_hafnia_less_silica_eV": -0.47, "slab_gap_eV": 3.289}, "structure_from_the_learned_potentials": {"cell_angstrom": [10.5, 10.5, 30.0], "elements": "O O O O Si O O Si O O O Si O O Si O O Si O O O O O O O O O O Si O Si O Si O O Si O Si O O O O Si O Si O O Si O O Si Si Si O O Si O O O O O Si Si O Si Si O Si Si Si O O O O O O O O O O O Hf Hf O Hf Hf O O O O O O O O O O O O O Hf O Hf O Hf O O O Hf O O O O Hf O O O O O Hf O Hf O Hf Hf Hf Hf Hf Hf Hf Hf O O O Hf Hf O O Hf O O O Hf O Hf O O W W Lu O O O O O O O O O O O O O W W O O W O W O O Lu O", "tags": "10111101010011110011001101001001100010001001010101010111000000010100100111211111222121211122212122222212121112221111221211211111212212222222111211111111111111111111111111111", "positions_angstrom": [[1.29, 1.733, 9.964], [8.316, 8.392, 5.318], [2.618, 3.397, 11.391], [0.853, 9.376, 13.413], [2.621, 1.778, 10.953], [8.273, 4.678, 12.0], [6.318, 6.711, 5.139], [9.893, 2.446, 13.94], [1.421, 1.264, 5.393], [6.23, 0.432, 10.217], [6.534, 1.057, 5.818], [5.37, 5.598, 5.831], [4.041, 9.454, 10.045], [4.323, 5.154, 9.493], [8.582, 8.831, 11.296], [10.082, 2.766, 12.351], [9.181, 1.003, 5.459], [1.27, 0.757, 8.69], [7.992, 10.141, 12.014], [7.703, 2.246, 11.411], [0.269, 9.429, 5.594], [5.67, 9.144, 5.626], [8.08, 7.461, 12.052], [3.074, 7.416, 8.882], [2.613, 5.385, 7.434], [6.457, 6.063, 10.672], [7.86, 4.992, 7.995], [8.038, 2.604, 7.176], [5.094, 5.269, 10.894], [3.978, 0.631, 5.594], [2.709, 4.539, 6.05], [9.045, 6.144, 9.969], [2.631, 8.665, 9.85], [3.137, 3.019, 6.347], [5.168, 0.045, 7.891], [8.206, 8.943, 8.218], [1.511, 9.706, 9.252], [0.126, 0.5, 5.977], [1.202, 4.577, 5.458], [2.591, 0.856, 7.763], [5.944, 1.088, 12.858], [9.595, 8.329, 7.64], [6.825, 8.054, 5.9], [1.915, 4.74, 13.713], [2.78, 1.459, 6.262], [3.908, 1.531, 9.986], [8.992, 4.563, 5.656], [7.985, 6.103, 11.203], [10.44, 6.802, 5.665], [3.261, 8.755, 14.403], [10.389, 5.257, 6.138], [0.8, 8.264, 12.277], [3.793, 6.082, 8.275], [10.16, 8.772, 11.226], [9.415, 3.628, 9.82], [6.908, 0.783, 11.629], [3.939, 5.173, 5.162], [8.042, 10.459, 7.653], [7.034, 8.044, 7.529], [0.086, 0.824, 7.589], [4.993, 6.322, 7.232], [9.786, 8.22, 6.024], [7.77, 4.099, 6.646], [8.025, 8.843, 9.785], [9.235, 4.966, 8.865], [4.806, 0.253, 9.475], [6.305, 4.276, 5.987], [5.329, 0.082, 6.268], [8.925, 3.296, 11.322], [7.97, 1.132, 6.541], [10.423, 5.112, 7.773], [2.103, 8.11, 11.28], [3.695, 6.241, 15.868], [9.677, 3.882, 21.184], [5.742, 7.208, 24.807], [9.733, 7.066, 21.142], [7.174, 2.45, 19.449], [3.829, 3.678, 17.076], [4.722, 0.128, 21.223], [4.376, 1.561, 18.888], [8.504, 1.957, 23.044], [1.784, 8.954, 24.433], [4.371, 0.205, 23.334], [1.954, 6.934, 20.758], [9.618, 3.707, 23.334], [5.609, 5.64, 20.643], [5.783, 5.452, 22.851], [8.428, 1.654, 14.087], [6.763, 0.396, 17.48], [10.173, 10.447, 18.69], [8.184, 7.203, 24.859], [2.932, 0.204, 24.857], [3.256, 5.455, 23.045], [8.994, 6.425, 15.243], [0.491, 7.207, 24.805], [1.637, 1.992, 17.556], [5.742, 3.704, 24.808], [0.534, 8.953, 22.848], [2.932, 3.704, 24.861], [1.784, 5.454, 24.433], [8.183, 0.204, 24.857], [7.036, 8.954, 24.434], [7.055, 7.298, 20.917], [1.785, 1.952, 24.433], [1.804, 4.542, 19.362], [0.533, 5.455, 22.847], [7.284, 0.329, 20.619], [2.651, 5.254, 17.798], [7.24, 5.335, 19.5], [3.255, 1.956, 23.044], [8.506, 8.954, 23.044], [8.504, 5.456, 23.043], [8.58, 7.09, 19.576], [6.925, 6.898, 17.062], [1.032, 4.61, 16.556], [4.256, 5.939, 19.106], [8.183, 3.706, 24.86], [5.782, 1.946, 22.851], [6.235, 8.886, 17.406], [0.532, 1.946, 22.849], [0.371, 5.787, 14.607], [7.773, 8.957, 18.903], [7.035, 1.953, 24.435], [6.201, 9.107, 20.822], [3.329, 7.758, 19.708], [0.627, 5.505, 20.723], [10.466, 2.916, 16.732], [8.67, 3.877, 19.508], [4.37, 3.706, 23.337], [5.612, 1.83, 20.654], [2.932, 7.204, 24.858], [5.783, 8.952, 22.85], [3.66, 1.004, 15.971], [9.621, 0.206, 23.332], [7.035, 5.454, 24.435], [3.255, 8.955, 23.044], [0.492, 3.706, 24.803], [4.37, 7.206, 23.334], [5.742, 0.206, 24.806], [0.491, 0.205, 24.805], [1.251, 7.223, 15.524], [8.254, 0.722, 18.827], [9.741, 3.842, 14.781], [9.621, 7.205, 23.332], [8.937, 1.215, 16.567], [10.156, 7.863, 18.26], [3.345, 4.319, 12.768], [7.703, 5.568, 16.09], [2.155, 0.195, 14.204], [4.232, 3.416, 13.985], [4.008, 5.905, 12.039], [4.599, 7.353, 21.256], [0.387, 6.808, 12.917], [8.427, 4.263, 17.086], [4.96, 3.717, 21.081], [7.02, 9.604, 15.404], [5.283, 3.882, 11.695], [6.68, 4.857, 14.854], [2.326, 7.33, 17.888], [9.807, 5.496, 19.099], [4.381, 8.763, 16.762], [0.557, 1.746, 14.833], [3.429, 1.976, 17.409], [0.84, 9.19, 18.189], [9.65, 2.435, 18.551], [2.568, 1.002, 12.326], [2.989, 7.859, 15.896], [5.155, 8.814, 19.141], [7.461, 0.834, 15.579], [6.228, 2.075, 15.499], [1.571, 9.569, 16.577], [6.326, 3.053, 13.431], [2.105, 9.431, 19.436]]}, "structure_after_r2SCAN": {"cell_angstrom": [10.5, 10.5, 30.0], "elements": "O O O O Si O O Si O O O Si O O Si O O Si O O O O O O O O O O Si O Si O Si O O Si O Si O O O O Si O Si O O Si O O Si Si Si O O Si O O O O O Si Si O Si Si O Si Si Si O O O O O O O O O O O Hf Hf O Hf Hf O O O O O O O O O O O O O Hf O Hf O Hf O O O Hf O O O O Hf O O O O O Hf O Hf O Hf Hf Hf Hf Hf Hf Hf Hf O O O Hf Hf O O Hf O O O Hf O Hf O O W W Lu O O O O O O O O O O O O O W W O O W O W O O Lu O", "tags": "10111101010011110011001101001001100010001001010101010111000000010100100111211111222121211122212122222212121112221111221211211111212212222222111211111111111111111111111111111", "positions_angstrom": [[1.326, 1.763, 9.94], [8.316, 8.392, 5.318], [2.684, 3.52, 11.293], [1.074, 9.529, 13.362], [2.698, 1.904, 10.859], [8.261, 4.665, 11.942], [6.318, 6.711, 5.139], [10.168, 2.716, 13.879], [1.421, 1.264, 5.393], [6.216, 0.493, 10.284], [6.534, 1.057, 5.818], [5.37, 5.598, 5.831], [4.021, 9.542, 10.029], [4.362, 5.158, 9.457], [8.597, 8.87, 11.32], [10.291, 3.007, 12.282], [9.181, 1.003, 5.459], [1.27, 0.757, 8.69], [7.927, 10.118, 12.068], [7.93, 2.182, 11.315], [0.269, 9.429, 5.594], [5.67, 9.144, 5.626], [8.16, 7.465, 12.053], [3.117, 7.44, 8.874], [2.613, 5.385, 7.434], [6.526, 6.154, 10.595], [7.86, 4.992, 7.995], [8.038, 2.604, 7.176], [5.176, 5.345, 10.816], [3.978, 0.631, 5.594], [2.709, 4.539, 6.05], [9.1, 6.155, 9.958], [2.649, 8.7, 9.818], [3.137, 3.019, 6.347], [5.168, 0.045, 7.891], [8.206, 8.943, 8.218], [1.495, 9.704, 9.222], [0.126, 0.5, 5.977], [1.202, 4.577, 5.458], [2.591, 0.856, 7.763], [6.133, 1.343, 12.921], [9.595, 8.329, 7.64], [6.825, 8.054, 5.9], [2.037, 4.923, 13.615], [2.78, 1.459, 6.262], [3.96, 1.65, 9.865], [8.992, 4.563, 5.656], [8.034, 6.132, 11.18], [10.44, 6.802, 5.665], [3.653, 9.016, 14.234], [10.389, 5.257, 6.138], [0.872, 8.4, 12.268], [3.793, 6.082, 8.275], [10.176, 8.928, 11.289], [9.484, 3.639, 9.773], [6.974, 0.86, 11.662], [3.939, 5.173, 5.162], [8.042, 10.459, 7.653], [7.034, 8.044, 7.529], [0.086, 0.824, 7.589], [4.993, 6.322, 7.232], [9.786, 8.22, 6.024], [7.77, 4.099, 6.646], [8.064, 8.863, 9.794], [9.235, 4.966, 8.865], [4.831, 0.317, 9.471], [6.305, 4.276, 5.987], [5.329, 0.082, 6.268], [9.044, 3.322, 11.284], [7.97, 1.132, 6.541], [10.423, 5.112, 7.773], [2.122, 8.144, 11.235], [4.193, 6.521, 15.62], [10.052, 4.443, 20.996], [6.156, 7.791, 24.634], [10.144, 7.629, 20.955], [7.608, 2.96, 19.289], [4.186, 4.04, 16.894], [5.146, 0.709, 21.067], [4.861, 2.026, 18.751], [8.918, 2.539, 22.872], [2.198, 9.536, 24.261], [4.785, 0.788, 23.161], [2.362, 7.447, 20.511], [10.032, 4.289, 23.161], [6.018, 6.191, 20.508], [6.197, 6.034, 22.678], [8.708, 1.94, 13.99], [7.055, 0.9, 17.364], [10.568, 10.985, 18.508], [8.598, 7.785, 24.687], [3.346, 0.787, 24.685], [3.669, 6.038, 22.873], [9.262, 6.742, 15.235], [0.905, 7.789, 24.633], [2.11, 2.232, 17.451], [6.156, 4.287, 24.636], [0.948, 9.535, 22.676], [3.346, 4.287, 24.688], [2.198, 6.037, 24.26], [8.597, 0.786, 24.685], [7.45, 9.536, 24.262], [7.455, 7.866, 20.753], [2.198, 2.535, 24.261], [2.203, 4.948, 19.284], [0.946, 6.038, 22.674], [7.714, 0.839, 20.454], [3.058, 5.599, 17.732], [7.658, 5.875, 19.411], [3.669, 2.538, 22.872], [8.92, 9.536, 22.872], [8.918, 6.038, 22.871], [8.973, 7.623, 19.416], [7.065, 7.376, 16.863], [1.406, 4.886, 16.469], [4.663, 6.387, 18.926], [8.597, 4.289, 24.688], [6.196, 2.529, 22.679], [6.538, 9.357, 17.266], [0.946, 2.528, 22.677], [0.6, 6.045, 14.649], [8.146, 9.457, 18.67], [7.449, 2.535, 24.263], [6.583, 9.662, 20.671], [3.741, 8.23, 19.438], [1.011, 6.044, 20.556], [10.988, 3.121, 16.594], [9.071, 4.421, 19.299], [4.783, 4.288, 23.165], [6.056, 2.391, 20.522], [3.346, 7.787, 24.686], [6.197, 9.535, 22.678], [4.159, 1.295, 15.872], [10.035, 0.788, 23.159], [7.449, 6.037, 24.263], [3.669, 9.537, 22.871], [0.906, 4.289, 24.63], [4.784, 7.789, 23.162], [6.156, 0.788, 24.634], [0.905, 0.787, 24.633], [1.667, 7.468, 15.366], [8.62, 1.224, 18.641], [10.043, 4.074, 14.78], [10.035, 7.788, 23.159], [9.262, 1.588, 16.447], [10.553, 8.376, 18.075], [3.432, 4.43, 12.678], [7.797, 6.001, 15.921], [2.417, 0.339, 14.13], [4.356, 3.572, 13.897], [4.118, 6.005, 11.958], [4.978, 7.904, 21.055], [0.454, 6.961, 12.916], [8.337, 4.755, 17.028], [5.38, 4.274, 20.92], [7.273, 10.02, 15.307], [5.382, 3.959, 11.593], [6.875, 5.273, 14.593], [2.705, 7.64, 17.658], [10.212, 6.031, 18.894], [4.675, 9.064, 16.668], [0.879, 1.989, 14.682], [3.907, 2.32, 17.262], [1.189, 9.72, 17.944], [10.046, 2.965, 18.325], [2.735, 1.143, 12.229], [3.408, 8.078, 15.718], [5.511, 9.386, 19.002], [7.721, 1.249, 15.501], [6.555, 2.566, 15.425], [1.823, 9.99, 16.283], [6.498, 3.369, 13.361], [2.544, 9.897, 19.102]]}, "run_times": ["melt and quench of 2 cells with the learned potential PET-MAD, 64 runs (173 atoms): 2,756 to 6,761 s each on 4 vCPUs (AMD EPYC, Intel Xeon).", "r²SCAN relaxation, 127 runs (173 atoms): 136 to 1,190 s each on 16 vCPUs (AMD EPYC, Intel Xeon).", "HSE06 single point, 4 runs (173 atoms): 491 to 932 s each on 16 vCPUs (AMD EPYC, Intel Xeon)."]}